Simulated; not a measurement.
{"formula": "C14H4Br10", "space_group": "P-1", "property": "orbital make-up of the electronic states", "method": {"name": "r²SCAN+rVV10, with Löwdin's projections of the states", "program": "our DFT code", "known_error": "In our tests on 61 crystals, our DFT code and VASP agreed within 0.05 eV on a centre and 1 point on a share nine times in ten, but another choice of orbitals often changes a share by 10 to 60% of itself, and typically moves a centre by 0.1 eV, or by 0.3 for an early metal's d and 0.7 for a metal's p."}, "notes": ["Our DFT code projects the states on free atoms' orbitals, made orthogonal by Löwdin's method, and our own script averages over energy, so counts and shares are approximate.", "A shell's centre is the mean energy of the middle 80% of its filled states, over all its element's atoms, and its marks are the means around their 10% and 90% points. Its count includes its share of the bonds, so a formally empty shell has one too.", "Energies are from the valence-band top, and states are counted down to −12 eV, or −17 for C 2p and Br 4p. A shell may have gaps between its marks, so its centre is a mean and needn't be a level. Weight in a distant band can pull a mark far out, and the centre too.", "The shares of the highest filled and the lowest empty state are means over any states that are degenerate with them. Those within 0.3 eV can differ, since a flatter band nearby can outweigh that state.", "The rest of the states lies in shells that aren't named, such as most elements' outer s, or in no orbital, as between the atoms.", "These states are calculated without spin–orbit coupling, which would split Br 4p.", "The remaining notes are on the crystal's structure and ground state.", "In a crystal of molecules, the gap in r²SCAN+rVV10 was typically 35 to 45% narrower than by G₀W₀ in our tests."], "structure": {"cell": {"a": 7.646, "b": 7.891, "c": 9.04, "alpha": 94.2, "beta": 106.74, "gamma": 111.52}, "sites": [["C", "2i", 0.0525, 0.4332, -0.0017], ["C", "2i", 0.0903, 0.7659, 0.0775], ["C", "2i", 0.1432, 0.8367, 0.2384], ["C", "2i", 0.174, 0.892, 0.9897], ["C", "2i", 0.2673, 0.0229, 0.3083], ["C", "2i", 0.3004, 0.0782, 0.057], ["C", "2i", 0.3459, 0.1447, 0.2168], ["H", "2i", 0.1392, 0.4377, 0.119], ["H", "2i", 0.1569, 0.4813, 0.9344], ["Br", "2i", 0.0403, 0.6749, 0.3655], ["Br", "2i", 0.1161, 0.8088, 0.7733], ["Br", "2i", 0.3224, 0.1102, 0.5228], ["Br", "2i", 0.4063, 0.2431, 0.9334], ["Br", "2i", 0.4922, 0.6032, 0.6908]], "relaxed_in": "r²SCAN+rVV10", "starting_structure": "a measured one from the Crystallography Open Database"}, "values": {"filled_shells": {"C 2p": {"electrons_per_atom": 3.0, "centre_eV": null, "lower_mark_eV": null, "upper_mark_eV": -1.5}, "H 1s": {"electrons_per_atom": 0.7, "centre_eV": -5.14, "lower_mark_eV": -10.1, "upper_mark_eV": -2.7}, "Br 4p": {"electrons_per_atom": 5.0, "centre_eV": -2.59, "lower_mark_eV": -5.9, "upper_mark_eV": -0.7}}, "shares_within_0.3_eV_of_the_valence_band_top_percent": {"Br 4p": 51, "C 2p": 48, "the rest": 1}, "shares_within_0.3_eV_of_the_conduction_band_bottom_percent": {"Br 4p": 44, "C 2p": 27, "the rest": 29}, "shares_of_the_highest_filled_state_percent": {"Br 4p": 52, "C 2p": 47, "the rest": 1}, "shares_of_the_lowest_empty_state_percent": {"Br 4p": 42, "C 2p": 26, "the rest": 31}}, "ground_state": {"method": "r²SCAN+rVV10", "program": "our DFT code", "energy_above_hull_meV_per_atom": 210, "magnetic_order": "none"}, "notes_on_the_results": {"notes": ["Part of C 2p lies far down, among the s bands, which pull its lower mark down to −13.1 eV, and can pull its centre too, which comes out at −6.03 eV, so neither is given as a value."]}, "run_times": {"this_property": ["Our DFT code, r²SCAN+rVV10 single point with density of states (28 atoms, 48 k-points, 504-point k-mesh for the density of states): 79 s on 16 vCPUs (AMD EPYC)."]}}